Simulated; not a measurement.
{"formula": "Zr2NbFe5B2", "space_group": "P4/mbm", "property": "Mössbauer parameters", "of": {"nucleus": "57Fe"}, "method": {"name": "r²SCAN", "program": "dft", "known_error": "In our tests its isomer shifts missed 37 measured ones by 0.07 mm/s on average, and its splittings were typically a quarter off, but far more in FeSi, FeP and FeSe and where d orbitals are nearly degenerate."}, "notes": ["The parameters are for atoms at rest. Velocities are for the γ ray of 14.41 keV. The splitting has the sign of eQVzz, for the excited level's tabulated quadrupole moment Q of +160 mb (Stone, IAEA, INDC(NDS)-0833, 2021). A site's number counts its element's sites in the structure's order.", "The isomer shift is against α-iron, at room temperature, from the density at the nucleus by a straight line that is fitted to the measured shifts of 37 sites.", "The remaining notes are on the crystal's structure and ground state.", "r²SCAN puts the magnetic metals Cr, Fe and Co too low in energy beside many of their compounds, so one that has been made can seem unstable, most of all where that element is among its competing phases."], "structure": {"cell": {"a": 8.92, "c": 2.977}, "sites": [["Zr", "4g", 0.1747, 0.6747, 0], ["Nb", "2a", 0, 0, 0], ["Fe", "2c", 0, 0.5, 0.5], ["Fe", "8j", 0.0695, 0.2221, 0.5], ["B", "4g", 0.3806, 0.8806, 0]], "relaxed_in": "r²SCAN", "starting_structure": "a guess, made by putting other elements into a known structure and scaling its cell"}, "values": {"sites": {"Fe1": {"isomer_shift_mm_per_s": -0.1, "quadrupole_splitting_mm_per_s": 0.98, "Vzz_1e21_V_per_m2": 5.69, "asymmetry": 0.47, "Vzz_axis": "along c"}, "Fe2": {"isomer_shift_mm_per_s": -0.1, "quadrupole_splitting_mm_per_s": 0.43, "Vzz_1e21_V_per_m2": 2.34, "asymmetry": 0.77, "Vzz_axis": "along c"}}, "mean_isomer_shift_mm_per_s": -0.1}, "ground_state": {"method": "r²SCAN", "program": "dft", "energy_above_hull_meV_per_atom": 217, "magnetic_order": "none"}, "notes_on_the_results": {"notes": ["By Löwdin's projections, Fe1's d orbitals hold 6.93 electrons, and dxy + dx²−y² − (dxz + dyz)/2 − dz² is +0.16, with z along the axis of Vzz; Fe2's d orbitals hold 6.93 electrons, and dxy + dx²−y² − (dxz + dyz)/2 − dz² is +0.07, with z along the axis of Vzz. These counts move charge from anions to cations, so they compare only between sites with like neighbours, and to about 0.03 electron. A positive imbalance makes Vzz more positive, but uneven p orbitals, which aren't counted, often outweigh it."]}, "run_times": {"this_property": ["r²SCAN single point with electric field gradients (20 atoms, 750 k-points): 22 s on 16 vCPUs (AMD EPYC).", "r²SCAN single point with electric field gradients (20 atoms, 352 k-points): 63 s on 4 vCPUs (Intel Xeon).", "r²SCAN single point (20 atoms, 352 k-points): 97 s on 4 vCPUs (Intel Xeon).", "Together these used 17 vCPU-minutes."]}}